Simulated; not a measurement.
{"formula": "Cr2(NH3)6(NH2)3I3", "space_group": "P6_3/mmc", "property": "magnetic ordering temperature, exchange couplings and magnons", "method": {"name": "r²SCAN linear response, with a classical Monte Carlo", "program": "The DFT code and UppASD 6.0.2", "known_error": "On insulators it came within a fifth of the measured ordering temperature for 10 of 16 in our first test, but within a quarter for only 3 of 11 in a second, where it gave 0.5 to 5 times the measured one."}, "notes": ["The spins are turned slightly, with all the electrons free to relax, and the energy is mapped on E = −Σ J e·e over pairs of unit vectors, so a positive J favours parallel spins.", "The response is on a k-mesh of 32 points, with 772 empty bands and a smearing of 0.05 eV.", "The Curie–Weiss temperature is much rougher than an ordering temperature, and can have the wrong sign where couplings compete.", "A coupling's neighbours are the number of such pairs that an atom of its first site has, on average.", "With the same couplings, quantum spins S would have mean-field and Curie–Weiss temperatures (S + 1)/S times as large as these classical ones.", "For Cr, Mn, Fe and Ni, r²SCAN's couplings are about 1.1 to 1.7 times too strong (judging by Alaei et al., arXiv:2504.15764). Classical spins order too low, which partly hides that in the temperature.", "The values leave out spin–orbit coupling.", "The remaining notes are on the crystal's structure and ground state.", "Without a U, the gap in r²SCAN+rVV10 of a compound with moments on an open d shell can be several times too narrow.", "r²SCAN+rVV10 can choose the wrong magnetic order, or give one to a crystal that really has none."], "structure": {"cell": {"a": 7.588, "c": 17.328}, "sites": [["Cr", "4f", "1/3", "2/3", 0.1743], ["N", "6h", 0.4501, 0.9002, 0.25], ["N", "12k", 0.2042, 0.4084, 0.1015], ["H", "12j", 0.0083, 0.3959, 0.25], ["H", "12k", 0.2227, 0.4454, 0.0442], ["H", "24l", 0.0521, 0.3214, 0.1119], ["I", "2b", 0, 0, 0.25], ["I", "4f", "1/3", "2/3", 0.5932]], "relaxed_in": "r²SCAN+rVV10", "starting_structure": "a calculated one from the Materials Project"}, "values": {"neel_temperature_K": null, "mean_field_temperature_K": null, "curie_weiss_temperature_K": -303, "model_keeps_the_order": true, "magnon_bandwidth_meV": null, "mean_spins_with_what_they_induce_μB": {"Cr": 2.9}, "chief_couplings": [{"pair": "Cr–Cr", "distance_Å": 2.62, "neighbours": 1, "spins": "opposed", "J_meV": -78.2}]}, "ground_state": {"method": "r²SCAN+rVV10", "program": "dft", "energy_above_hull_meV_per_atom": 0, "magnetic_order": "antiferromagnetic"}, "notes_on_the_results": {"notes": ["In this calculation it is an insulator.", "All of one atom's couplings add up to: Cr +78.3 meV. In such a sum each counts as positive where it favours this order. The model fades them out between 7 and 14 Å, and each sum is of the faded ones, though the chief couplings are given whole. In the model, parallel spins lie 78 meV per spin above this order, with the structure held.", "In the model this order is stable against every small turn, so no spiral, canting or other order lies lower.", "In a classical Monte Carlo (UppASD) it is disordered even at a twenty-fifth of the 303 K of mean field, so no ordering temperature or magnons are given. Its couplings of over a twentieth of the strongest join the spins only into small groups."]}, "run_times": {"this_property": ["r²SCAN single point (76 atoms, 32 k-points, spin-polarised, light settings): 42 s on 16 vCPUs (Intel Xeon).", "r²SCAN single point with exchange couplings (76 atoms, 32 k-points, spin-polarised): 17 min on 32 vCPUs (Intel Xeon).", "UppASD, classical Heisenberg Monte Carlo temperature scan with the model's ground state and spin waves (4 spins and 104 couplings per cell, supercells of some thousands of spins): 7 s on 16 vCPUs (AMD EPYC).", "Together these used 9.1 vCPU-hours."]}}